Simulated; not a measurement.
{"film": "amorphous In–Si–Zn oxide (In:Si:Zn = 3:1:2)", "defect": "one added H", "series": "Added H atoms in amorphous In–Si–Zn oxide (In:Si:Zn = 3:1:2), from site to site", "method": "Plane-wave PAW DFT in our DFT code, at the one k-point (¼, ¼, ¼) and at the film's own fixed lattice. r²SCAN found the structures, with the middle of a smooth cutoff at 330 eV in the searches and then at 540 eV. HSE06, DD-PBE0 and HISS are single points at those structures, at 510 eV. DD-PBE0 has 1/ε∞ = 0.282 of exact exchange, by the film's calculated ε∞, and HISS is a double range-separated hybrid. An even number of electrons was relaxed without spin, and then tested for a lower magnetic state in r²SCAN, but in the hybrids only at saddles with a narrow gap. \"HSE06, relaxed\" is no single point, but has each structure converged again in HSE06. At each charge DFT relaxed starting structures about the site, and for a full shell that stayed there a learned potential proposed more. The lowest form at the site was taken, which needn't be the lowest in the cell. Where hops were searched, it then settled, step by step, into any lower minimum that it reaches with its electrons kept, either over less than 0.2 eV or, if that minimum is no hop away, by a way no higher than its lowest hop. Values are for the settled form unless they say otherwise. H was searched throughout one sphere, of radius 3.5 Å about an O, so its forms lie at different places. At +1 it's a hydroxyl. At −1 it was searched as H⁻ on metal, and separately as a hydroxyl beside two electrons that metals trap within 4.2 Å of the H, and a level takes the lower of those in each method unless it says otherwise. That second search mostly began by drawing two metals together as the O between them made way, or by making room for a lone pair on any Sn, Sb or Ge. It had no learned potential, hops or settling, so how fast its form arises is unknown, and charge 0 wasn't started from it. A hop moves an O or H by over 1.5 Å to another site, or changes what an H is bonded to. It keeps any trapped electrons at every minimum and saddle on its way, and in r²SCAN has a barrier back of at least 0.15 eV. Its barrier is r²SCAN's highest saddle over the start, with no zero-point energy or correction for images. Where it has several, those within 0.1 eV of that one were tested too, and some lower ones, as where its prefactor is large. Its rate adds the waiting time over any of them that lengthens the wait by a quarter or more in some method. An untested one may still be the slowest. A rate is along that one way, and counts no time in any minimum but the start. A hop's end may fall further. A single hop may be undone, so these aren't the activation energies of diffusion. Climbing-image nudged elastic bands (NEBs) ran towards the likeliest neighbouring minima. A saddle was sought at each hump, and any that converged was relaxed down both sides, until saddles, or NEBs with no hump, joined the two ends, or a few rounds had run. The lowest hops found are given, with each sort of end in turn. Rates are from harmonic transition-state theory with quantum modes and no thermal expansion, times Skodje and Truhlar's tunnelling factor for a parabolic barrier. A prefactor is one saddle's rate divided by exp(−barrier/kT), so it includes the zero-point energy, which the barrier leaves out. Every method's rate has r²SCAN's prefactor, in which any other mode within 15 cm⁻¹ of zero counts as 15. The modes are the whole cell's, at the lower cutoff. Structures and charges are r²SCAN's. A metal counts as bonded to O and to H within 2.65 and 2.45 Å for In, 2.15 and 1.95 Å for Si and 2.5 and 2.25 Å for Zn. A bond to O is broken or made if it passes that by 0.15 Å on both sides. Coordinates are in Å from the O, the vacant site, the H or the middle of two H.", "film's_making": "The film is modelled by 6 cubic and periodic cells of 145 atoms, with no surface and no hydrogen of their own. They're fully oxidised (In at +3, Si at +4, Zn at +2), so no cation dopes them, and they have no carriers. A learned potential cooled each from a melt, at 30 K/ps from 1,900 to 700 K, at no pressure. Its cations began mixed at random, and cells so small can't show whether they would separate. r²SCAN relaxed the cells to zero pressure, though a cube keeps a shear stress, mostly of 1 to 2 GPa, and aged them: it put a vacancy (neutral, and +2) or a proton at each O, or a hydride beside each metal atom, relaxed, undid that and relaxed again, and kept forms that were over 0.04 eV lower with no O–O or metal–metal bond. A wider search can still find lower ones. A sputtered or ALD film isn't made so, and its structure may differ.", "known_errors": "A random sample of defects was repeated, across some tens of amorphous oxides of In or Sn with various other cations. At the same structures, 55 r²SCAN barriers differed in VASP by 0.04 eV (root mean square; 5% of their mean). Against the RPA at the same structures, 227 barriers differed by 14% of their mean in r²SCAN, 8% in HSE06, 7% in DD-PBE0 and 18% in HISS (root mean squares). On average r²SCAN's were 7% lower, and HISS's 7% higher. The following tests are of the same methods in amorphous In–Ga–Zn oxides, and not in this film. At 34 sites r²SCAN's search was repeated with twice the effort and another seed. Of their 50 lowest barriers, 37 stayed within 0.05 eV. The rest moved by a median of 24%, and three several-fold, mostly as the defect began in another form. At the full cutoff and with opposite finite differences, 12 hops' r²SCAN prefactors moved by 0.08 of a decade (root mean square; 20%), but the harmonic approximation itself wasn't tested. Converged again in cells eight times as large, in r²SCAN at the lower cutoff, 61 barriers moved by 0.10 eV (root mean square; 12% of their mean), and most where the defect rearranges the film widely. Nine more had saddles whose filled level lay over r²SCAN's conduction edge or within 0.3 eV of it, and at least four of those ionised. Even with their electrons kept at the defect, the nine fell by 25% on average (17% in HSE06 at those structures), and two by over 75%. ", "lab_check": "Nothing that this method gives for defects in this film has been checked against measurements. Against six measured amorphous oxides with Sn or Mg, HSE06's gaps were on average 31% too narrow, and HISS's and DD-PBE0's 12 and 15% off (root mean squares). What follows is of the same method in oxides of In, Ga and Zn alone. We found no measurement of single hops in a film, or of H⁻'s, so only H⁺'s long-range diffusion was tested. For H⁺ in crystalline In₂O₃, HSE06's diffusivity at 450 °C was 6 times the measured one, within our bar of 30 times, but its activation energy was 44% (0.21 eV) too high, which misses our bar of 25%. In amorphous InGaZnO₄, HSE06's diffusivity (a geometric mean of eight cells) was off from four measured ones by a factor of 12 (from the logarithms' root mean square), within the bar of 30, being about 12 times too low at 100 °C and 19 times too high at 400. Its activation energy was 54% (0.44 eV) over the slope through those four, which misses the bar of 25%, and the other methods' were 46 to 68% over. The search was widened after the first comparison, in which HSE06 had a factor of 14 and 61%. The four are from one study, by way of a later paper's figure, of films rich in H whose ratio we took to be 1:1:1, and don't lie on one line: deuterium's slope up to 200 °C is 0.89 eV, and H's from 300 °C is 1.29. In crystalline ZnO, where we set no bar as measured slopes disagree, HSE06's diffusivity at 300 °C was about 85 times two measured ones, which traps may lower. Models of films' anneals and transistors' drift that were built on like calculations have missed their tests against measurements.", "cell": {"atoms": "In30 Si10 Zn20 O85", "side_Å": 12.18, "film's_density_g/cm³": 5.81}, "site": "cell 1, site 136, an O that was chosen at random, apart from its cell's others", "charges": [{"charge": "+1", "start": {"hydrogen_is": "a hydroxyl", "hydrogen": [{"nearest_O_Å": 0.987, "next_O_Å": 1.81, "between_those_O_Å": 2.73, "nearest_O's_metals": "In at 2.12 Å (6 O), In at 2.15 Å (6 O), In at 2.38 Å (6 O)", "Bader_charge_e": 0.62}]}, "search": "17 relaxations at neighbouring places, 19 NEBs and 14 saddles", "hops": [{"hop": "the proton moves to another O", "saddles_on_the_way": 1, "H_moves_Å": [2.05], "film's_change": {"furthest_move": "Zn by 0.42 Å", "bonds_broken": "1 Zn–O", "bonds_made": "2 Zn–O"}, "saddle": {"its_unstable_mode_moves_most": "H", "hydrogen": [{"nearest_O_Å": 1.215, "next_O_Å": 1.24, "between_those_O_Å": 2.37, "nearest_O's_metals": "In at 2.12 Å (6 O), In at 2.19 Å (6 O), In at 2.27 Å (6 O)", "Bader_charge_e": 0.61}], "atoms_within_3.5_Å_of_the_moving_H_xyz": "H 0.00 0.00 0.00; O -1.15 -0.38 0.13; O 1.12 -0.10 -0.52; In -0.39 -1.52 -1.49; In -0.58 -1.39 2.08; O -0.73 2.20 -1.34; In 1.12 1.50 -2.13; O 0.56 0.29 2.84; O -0.67 -2.94 0.22; O -1.10 2.22 1.86; O 0.13 -0.19 -3.21; In -0.05 3.22 0.31; In 3.15 -0.73 -0.64; In -3.23 -0.73 0.71; Zn 2.34 -0.57 2.44; O 1.31 -2.30 2.24; O -2.34 -0.33 2.58", "imaginary_wavenumber_cm⁻¹": 1160}, "end": {"hydrogen_is": "a hydroxyl", "hydrogen": [{"nearest_O_Å": 0.969, "next_O_Å": 2.28, "between_those_O_Å": 2.68, "nearest_O's_metals": "In at 2.15 Å (5 O), In at 2.29 Å (6 O), In at 2.40 Å (6 O)", "Bader_charge_e": 0.59}]}, "end_over_the_start_eV": {"r²SCAN": 0.47, "HSE06": 0.47, "DD-PBE0": 0.47, "HISS": 0.5, "HSE06, relaxed": 0.47}, "barrier_eV": {"r²SCAN": 0.86, "HSE06": 0.88, "DD-PBE0": 0.9, "HISS": 0.96, "HSE06, relaxed": 0.88}, "barrier's_range_across_methods": {"eV": 0.1, "percent_of_their_mean": 11}, "zero-point_change_eV": -0.15, "rates": {"100 °C": {"prefactor_THz": 1800.0, "log10_of_the_rate_per_second": {"r²SCAN": 3.6, "HSE06": 3.4, "DD-PBE0": 3.1, "HISS": 2.3, "HSE06, relaxed": 3.3}, "range_in_decades": 1.4, "H's_rate_over_D's": 6.1}, "250 °C": {"prefactor_THz": 390.0, "log10_of_the_rate_per_second": {"r²SCAN": 6.3, "HSE06": 6.1, "DD-PBE0": 5.9, "HISS": 5.3, "HSE06, relaxed": 6.1}, "range_in_decades": 1.0, "H's_rate_over_D's": 3.3}, "400 °C": {"prefactor_THz": 190.0, "log10_of_the_rate_per_second": {"r²SCAN": 7.8, "HSE06": 7.7, "DD-PBE0": 7.5, "HISS": 7.1, "HSE06, relaxed": 7.7}, "range_in_decades": 0.7, "H's_rate_over_D's": 2.5}}}, {"hop": "the proton moves to another O", "saddles_on_the_way": 1, "H_moves_Å": [2.98], "film's_change": {"furthest_move": "O by 0.66 Å", "move_over_0.5_Å": "2 O", "bonds_broken": "1 In–O", "bonds_made": "1 Zn–O"}, "saddle": {"its_unstable_mode_moves_most": "H", "hydrogen": [{"nearest_O_Å": 0.974, "next_O_Å": 1.71, "between_those_O_Å": 2.58, "nearest_O's_metals": "In at 2.11 Å (6 O), In at 2.12 Å (6 O)", "Bader_charge_e": 0.54}], "atoms_within_3.5_Å_of_the_moving_H_xyz": "H 0.00 0.00 0.00; O -0.40 0.68 -0.57; O 0.53 -1.61 0.16; In 0.92 -0.28 -1.90; In 0.69 -0.35 2.10; In -2.21 0.39 0.49; O -1.07 0.69 2.25; O 2.41 0.87 -0.96; O -2.29 -1.75 0.97; O -0.88 -1.27 -2.69; In -0.90 -3.18 0.15; Zn 2.28 -2.37 0.58; O -3.05 -0.08 -1.53; O -2.48 2.41 0.23; Si -2.04 -0.13 -2.80; O 1.79 1.41 2.62", "imaginary_wavenumber_cm⁻¹": 361}, "end": {"hydrogen_is": "a hydroxyl", "hydrogen": [{"nearest_O_Å": 1.022, "next_O_Å": 1.42, "between_those_O_Å": 2.42, "nearest_O's_metals": "Zn at 1.93 Å (4 O), In at 2.04 Å (5 O), In at 2.64 Å (6 O)", "Bader_charge_e": 0.61}]}, "end_over_the_start_eV": {"r²SCAN": 0.79, "HSE06": 0.67, "DD-PBE0": 0.67, "HISS": 0.63, "HSE06, relaxed": 0.68}, "barrier_eV": {"r²SCAN": 1.28, "HSE06": 1.25, "DD-PBE0": 1.25, "HISS": 1.25, "HSE06, relaxed": 1.25}, "barrier's_range_across_methods": {"eV": 0.03, "percent_of_their_mean": 2}, "zero-point_change_eV": 0.0, "rates": {"100 °C": {"prefactor_THz": 6.4, "log10_of_the_rate_per_second": {"r²SCAN": -4.5, "HSE06": -4.1, "DD-PBE0": -4.1, "HISS": -4.1, "HSE06, relaxed": -4.1}, "range_in_decades": 0.4, "H's_rate_over_D's": 1.2}, "250 °C": {"prefactor_THz": 7.0, "log10_of_the_rate_per_second": {"r²SCAN": 0.5, "HSE06": 0.8, "DD-PBE0": 0.8, "HISS": 0.8, "HSE06, relaxed": 0.8}, "range_in_decades": 0.3, "H's_rate_over_D's": 1.2}, "400 °C": {"prefactor_THz": 7.5, "log10_of_the_rate_per_second": {"r²SCAN": 3.3, "HSE06": 3.5, "DD-PBE0": 3.5, "HISS": 3.5, "HSE06, relaxed": 3.5}, "range_in_decades": 0.2, "H's_rate_over_D's": 1.2}}}, {"hop": "the proton moves to another O", "saddles_on_the_way": 2, "H_moves_Å": [3.99], "film's_change": {"furthest_move": "O by 0.58 Å", "move_over_0.5_Å": "1 O", "bonds_broken": "1 In–O and 1 Zn–O", "bonds_made": "1 Zn–O"}, "saddle": {"its_unstable_mode_moves_most": "H", "hydrogen": [{"nearest_O_Å": 1.131, "next_O_Å": 1.26, "between_those_O_Å": 2.38, "nearest_O's_metals": "In at 2.17 Å (6 O), In at 2.19 Å (6 O), In at 2.32 Å (5 O)", "Bader_charge_e": 0.6}], "atoms_within_3.5_Å_of_the_moving_H_xyz": "H 0.00 0.00 0.00; O -0.16 -1.11 0.13; O -0.03 1.23 -0.27; In 0.54 -0.69 -2.04; In 0.11 -0.61 2.25; In -2.31 0.53 -0.21; O -1.58 -0.58 -2.08; O 2.20 -0.33 1.61; O -2.12 -0.25 1.83; In -0.18 2.68 1.29; O 2.52 -0.47 -1.71; In 3.19 0.55 -0.05; O 0.18 1.44 2.93; In -0.04 -3.26 0.41; In 0.03 2.71 -1.93; O 0.44 1.13 -3.28", "imaginary_wavenumber_cm⁻¹": 233}, "end": {"hydrogen_is": "a hydroxyl", "hydrogen": [{"nearest_O_Å": 0.997, "next_O_Å": 1.6, "between_those_O_Å": 2.59, "nearest_O's_metals": "In at 2.19 Å (6 O), In at 2.22 Å (5 O), In at 2.56 Å (6 O)", "Bader_charge_e": 0.62}]}, "end_over_the_start_eV": {"r²SCAN": 0.97, "HSE06": 0.94, "DD-PBE0": 0.94, "HISS": 0.96, "HSE06, relaxed": 0.94}, "barrier_eV": {"r²SCAN": 1.38, "HSE06": 1.4, "DD-PBE0": 1.42, "HISS": 1.49, "HSE06, relaxed": 1.41}, "barrier's_range_across_methods": {"eV": 0.11, "percent_of_their_mean": 7}, "zero-point_change_eV": -0.13, "rates": {"100 °C": {"prefactor_THz": 850.0, "log10_of_the_rate_per_second": {"r²SCAN": -3.7, "HSE06": -4.0, "DD-PBE0": -4.3, "HISS": -5.2, "HSE06, relaxed": -4.1}, "range_in_decades": 1.4, "H's_rate_over_D's": 2.7}, "250 °C": {"prefactor_THz": 340.0, "log10_of_the_rate_per_second": {"r²SCAN": 1.2, "HSE06": 1.0, "DD-PBE0": 0.8, "HISS": 0.2, "HSE06, relaxed": 1.0}, "range_in_decades": 1.0, "H's_rate_over_D's": 2.0}, "400 °C": {"prefactor_THz": 200.0, "log10_of_the_rate_per_second": {"r²SCAN": 4.0, "HSE06": 3.8, "DD-PBE0": 3.7, "HISS": 3.2, "HSE06, relaxed": 3.8}, "range_in_decades": 0.8, "H's_rate_over_D's": 1.7}}}]}, {"charge": "−1", "start": {"hydrogen_is": "H on metal", "hydrogen": [{"nearest_O_Å": 2.267, "its_metals": "In at 1.73 Å (4 O), In at 2.28 Å (6 O), In at 2.39 Å (6 O)", "Bader_charge_e": -0.38}]}, "search": "22 relaxations at neighbouring places, 19 NEBs and 20 saddles", "ionising": "It can give electrons to the conduction band, as it becomes a hydroxyl. In r²SCAN the lowest such way found has its top 0.47 eV over the start. That is only an upper bound, and has no rate, since the band lies well over its true edge at this k-point.", "hops": [{"hop": "H moves among the metals", "saddles_on_the_way": 1, "H_moves_Å": [2.14], "film's_change": {"furthest_move": "O by 0.83 Å", "move_over_0.5_Å": "2 O and 1 Zn", "bonds_broken": "1 In–O and 3 Zn–O", "bonds_made": "3 Zn–O"}, "saddle": {"its_unstable_mode_moves_most": "H", "hydrogen": [{"nearest_O_Å": 2.062, "its_metals": "In at 1.80 Å (5 O), Zn at 2.16 Å (5 O)", "Bader_charge_e": -0.37}], "atoms_within_3.5_Å_of_the_moving_H_xyz": "H 0.00 0.00 0.00; In -1.08 -0.95 1.08; O 0.61 0.22 -1.96; Zn 1.64 -0.19 1.39; O -0.18 0.66 2.37; O 0.82 -2.08 1.34; O -1.34 -2.39 -0.78; In -0.96 -1.04 -2.52; In 2.54 -0.34 -1.76; Si -0.69 2.18 2.12; O -1.72 2.47 0.88; Zn 0.38 -3.16 -0.25; O -2.95 -0.05 1.37; O 3.22 -0.73 0.20; O -2.72 -0.06 -2.04; O 1.89 -2.52 -1.44; O 0.61 3.08 1.55", "imaginary_wavenumber_cm⁻¹": 223}, "end": {"hydrogen_is": "H on metal", "hydrogen": [{"nearest_O_Å": 2.255, "its_metals": "Zn at 1.66 Å (4 O), In at 1.97 Å (5 O)", "Bader_charge_e": -0.4}]}, "end_over_the_start_eV": {"r²SCAN": 0.16, "HSE06": 0.19, "DD-PBE0": 0.19, "HISS": 0.23}, "barrier_eV": {"r²SCAN": 0.33, "HSE06": 0.34, "DD-PBE0": 0.36, "HISS": 0.44, "HSE06, relaxed": 0.35}, "barrier's_range_across_methods": {"eV": 0.11, "percent_of_their_mean": 30}, "zero-point_change_eV": -0.06, "rates": {"100 °C": {"prefactor_THz": 29.0, "log10_of_the_rate_per_second": {"r²SCAN": 9.0, "HSE06": 8.8, "DD-PBE0": 8.6, "HISS": 7.5, "HSE06, relaxed": 8.7}, "range_in_decades": 1.5, "H's_rate_over_D's": 1.5}, "250 °C": {"prefactor_THz": 21.0, "log10_of_the_rate_per_second": {"r²SCAN": 10.1, "HSE06": 10.0, "DD-PBE0": 9.8, "HISS": 9.1, "HSE06, relaxed": 9.9}, "range_in_decades": 1.1, "H's_rate_over_D's": 1.3}, "400 °C": {"prefactor_THz": 17.0, "log10_of_the_rate_per_second": {"r²SCAN": 10.8, "HSE06": 10.7, "DD-PBE0": 10.5, "HISS": 10.0, "HSE06, relaxed": 10.6}, "range_in_decades": 0.8, "H's_rate_over_D's": 1.3}}, "notes": ["At the end, relaxing in HSE06 led to another structure, with a move of 0.6 Å, so that has no value."]}, {"hop": "from H on metal to a hydroxyl", "saddles_on_the_way": 1, "H_moves_Å": [1.87], "film's_change": {"furthest_move": "O by 0.29 Å"}, "saddle": {"its_unstable_mode_moves_most": "H", "hydrogen": [{"nearest_O_Å": 1.354, "next_O_Å": 2.62, "between_those_O_Å": 3.12, "nearest_O's_metals": "Zn at 1.94 Å (4 O), In at 2.09 Å (5 O), In at 2.19 Å (6 O)", "its_metals": "In at 1.85 Å (4 O)", "Bader_charge_e": 0.0}], "atoms_within_3.5_Å_of_the_moving_H_xyz": "H 0.00 0.00 0.00; O 0.37 -0.97 -0.87; In 0.39 0.87 1.59; Zn 2.01 -1.29 0.13; In 0.68 0.66 -2.29; In -2.17 1.33 -0.03; O -2.45 -0.79 0.46; In -1.14 -2.32 -0.39; O -1.08 1.64 -1.81; O 2.35 -0.17 1.66; O -1.47 1.99 1.91; O 2.12 1.89 -1.35; O 0.12 -0.51 3.27; O 1.50 -2.73 1.34", "imaginary_wavenumber_cm⁻¹": 1014}, "end": {"hydrogen_is": "a hydroxyl", "hydrogen": [{"nearest_O_Å": 1.017, "next_O_Å": 2.64, "between_those_O_Å": 3.1, "nearest_O's_metals": "Zn at 2.01 Å (4 O), In at 2.14 Å (5 O), In at 2.27 Å (6 O)", "Bader_charge_e": 0.42}], "trapped_electrons": {"of_the_highest_filled_level": "In with 4 O has 17% (and gains 0.70 e)"}}, "end_over_the_start_eV": {"r²SCAN": 0.28, "HSE06": 0.28, "DD-PBE0": 0.34, "HISS": 0.52, "HSE06, relaxed": 0.26}, "barrier_eV": {"r²SCAN": 0.53, "HSE06": 0.54, "DD-PBE0": 0.58, "HISS": 0.69, "HSE06, relaxed": 0.55}, "barrier's_range_across_methods": {"eV": 0.17, "percent_of_their_mean": 29}, "zero-point_change_eV": -0.07, "rates": {"100 °C": {"prefactor_THz": 86.0, "log10_of_the_rate_per_second": {"HSE06": 6.6, "DD-PBE0": 6.1, "HISS": 4.6, "HSE06, relaxed": 6.6}, "range_in_decades": 2.0, "H's_rate_over_D's": 2.8}, "250 °C": {"prefactor_THz": 39.0, "log10_of_the_rate_per_second": {"HSE06": 8.4, "DD-PBE0": 8.0, "HISS": 6.9, "HSE06, relaxed": 8.3}, "range_in_decades": 1.4, "H's_rate_over_D's": 2.0}, "400 °C": {"prefactor_THz": 28.0, "log10_of_the_rate_per_second": {"HSE06": 9.4, "DD-PBE0": 9.1, "HISS": 8.3, "HSE06, relaxed": 9.4}, "range_in_decades": 1.1, "H's_rate_over_D's": 1.7}}, "notes": ["At the saddle, in r²SCAN, the highest filled level lies over the conduction edge or within 0.3 eV of it, so in a larger cell the band may take its electrons.", "At the end, in r²SCAN and HSE06, the highest filled level lies over the conduction edge or within 0.3 eV of it, so in a larger cell the band may take its electrons."]}]}], "note_on_the_runs": "A run of rough relaxations has up to four, with the time of all and the steps of the longest.", "run_times": ["rough r²SCAN relaxations of a search, in our DFT code, 11 runs (146 atoms): 94 to 829 s each on 4 vCPUs (AMD EPYC, Intel Xeon).", "rough r²SCAN bands, with their saddles and descents, in our DFT code, 38 runs (146 atoms): 152 to 6,519 s each on 4 vCPUs (AMD EPYC, Intel Xeon).", "r²SCAN saddle search and single point, in our DFT code, 6 runs (146 atoms): 145 to 207 s each on 8 vCPUs (AMD EPYC).", "single points in HSE06, DD-PBE0, HISS, with the search for lower states, in our DFT code, 9 runs (146 atoms): 499 to 1,589 s each on 16 vCPUs (AMD EPYC, Intel Xeon).", "HSE06 saddle search and single point, in our DFT code, 5 runs (146 atoms): 444 to 1,780 s each on 16 vCPUs (AMD EPYC, Intel Xeon).", "r²SCAN relaxation and single point, in our DFT code, 5 runs (146 atoms): 126 to 180 s each on 8 vCPUs (AMD EPYC).", "HSE06 relaxation and single point, in our DFT code, 5 runs (146 atoms): 346 to 436 s each on 16 vCPUs (AMD EPYC).", "the whole cell's rough r²SCAN force constants, by finite differences, in our DFT code, 7 runs (146 atoms): 123 to 132 s each on one H100.", "single points in HSE06, DD-PBE0, HISS, with the search for lower states, in our DFT code (146 atoms): 1,216 s on 32 vCPUs (AMD EPYC)."]}